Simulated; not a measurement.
{"formula": "Gd4GaSbS9", "space_group": "Aea2", "property": "magnetic order and moments", "units": {"net spin moment": "μB per formula unit", "spin moment of Gd": "μB"}, "notes": ["An atom's calculated moment is the spin within a sphere whose radius is about 0.4 of its shortest bond. That isn't what is measured: in an ionic crystal it leaves out part of the ion's spin, a tenth in one test. So no difference from a measured moment is worked out.", "The measured volume is a single paper's, mostly at room temperature, and other papers' can differ from it by 1 or 2%.", "A ground state's magnetic order is among collinear orders.", "A ground state's net spin moment is of the spins alone.", "A ground state's spin moment of Gd is of the spin within an atomic sphere.", "A hybrid's magnetic order is among a few collinear orders from r²SCAN's search.", "The starting structure is a measured one from the Crystallography Open Database, with 60 atoms in the primitive cell.", "Each ground state has the lowest of a few collinear magnetic orders, which needn't be the real crystal's.", "A method without structure_from relaxed the crystal itself. Its time sums all of its runs on this crystal, with any search of magnetic orders. A method with structure_from starts from that ground state, whose runs its time leaves out, and so does one with relaxed_again_from, which then relaxes the crystal by its own method. Runs on elements and free atoms, which many crystals share, are mostly left out too. Machines differ, so like runs' times can differ severalfold. K-points are counted before symmetry."], "caution": "Some of these results are doubtful; see the notes after them.", "calculated": {"the local density approximation": [{"method": "LDA", "program": "our DFT code", "values": {"magnetic order": "ferrimagnetic", "net spin moment": 0.0, "spin moment of Gd": 6.86}, "volume_above_measured_percent": -6.0, "vCPU_hours": 11, "longest_run": "Our DFT code, LDA single point with band energies (60 atoms, 32 k-points, bands at 30 k-points, spin-polarised): 8.2 min on 16 vCPUs (Intel Xeon)"}], "GGAs": [{"method": "BLYP", "program": "our DFT code", "qualified_as": {"magnetic order": "undecided", "net spin moment": "in its own antiferromagnetic order"}, "caution": "Some of these results are doubtful; see the notes after them.", "values": {"magnetic order": "antiferromagnetic", "net spin moment": 0.0, "spin moment of Gd": 6.88}, "volume_above_measured_percent": 10.6, "vCPU_hours": 10, "longest_run": "Our DFT code, BLYP relaxation (60 atoms, 8 k-points, spin-polarised, 8 steps): 4.1 min on 16 vCPUs (Intel Xeon)"}, {"method": "PBE", "program": "VASP 6.6.1", "qualified_as": {"net spin moment": "in its own antiferromagnetic order"}, "values": {"magnetic order": "antiferromagnetic", "net spin moment": 0.0, "spin moment of Gd": 6.89}, "volume_above_measured_percent": 3.0}, {"method": "PBE", "program": "our DFT code", "qualified_as": {"magnetic order": "undecided", "net spin moment": "in its own antiferromagnetic order"}, "values": {"magnetic order": "antiferromagnetic", "net spin moment": 0.0, "spin moment of Gd": 6.89}, "volume_above_measured_percent": 2.7, "vCPU_hours": 11, "longest_run": "Our DFT code, PBE single point (60 atoms, 32 k-points, spin-polarised): 3.5 min on 16 vCPUs (Intel Xeon)"}, {"method": "PBEsol", "program": "our DFT code", "qualified_as": {"magnetic order": "undecided", "net spin moment": "in its own antiferromagnetic order"}, "values": {"magnetic order": "antiferromagnetic", "net spin moment": 0.0, "spin moment of Gd": 6.88}, "volume_above_measured_percent": -3.0, "vCPU_hours": 11, "longest_run": "Our DFT code, PBEsol single point with band energies (60 atoms, 32 k-points, bands at 60 k-points, spin-polarised): 9.9 min on 16 vCPUs (Intel Xeon)"}, {"method": "PBEsol", "program": "VASP 6.6.1", "qualified_as": {"magnetic order": "undecided"}, "values": {"magnetic order": "ferrimagnetic", "net spin moment": 0.0, "spin moment of Gd": 6.88}, "volume_above_measured_percent": -2.9}, {"method": "revPBE", "program": "our DFT code", "qualified_as": {"magnetic order": "undecided", "net spin moment": "in its own antiferromagnetic order"}, "caution": "Some of these results are doubtful; see the notes after them.", "values": {"magnetic order": "antiferromagnetic", "net spin moment": 0.0, "spin moment of Gd": 6.9}, "volume_above_measured_percent": 5.9, "vCPU_hours": 9.6, "longest_run": "Our DFT code, revPBE single point with band energies (60 atoms, 32 k-points, bands at 45 k-points, spin-polarised): 3.7 min on 16 vCPUs (AMD EPYC)"}, {"method": "RPBE", "program": "our DFT code", "qualified_as": {"magnetic order": "undecided", "net spin moment": "in its own antiferromagnetic order"}, "caution": "Some of these results are doubtful; see the notes after them.", "values": {"magnetic order": "antiferromagnetic", "net spin moment": 0.0, "spin moment of Gd": 6.9}, "volume_above_measured_percent": 7.2, "vCPU_hours": 12, "longest_run": "Our DFT code, RPBE single point with band energies (60 atoms, 32 k-points, bands at 39 k-points, spin-polarised): 6.0 min on 16 vCPUs (Intel Xeon)"}], "GGAs with dispersion forces": [{"method": "optB88-vdW", "program": "VASP 6.6.1", "qualified_as": {"net spin moment": "in its own antiferromagnetic order"}, "values": {"magnetic order": "antiferromagnetic", "net spin moment": 0.0, "spin moment of Gd": 6.88}, "volume_above_measured_percent": 1.6}, {"method": "PBE+D3", "program": "our DFT code", "qualified_as": {"magnetic order": "undecided"}, "values": {"magnetic order": "ferrimagnetic", "net spin moment": 0.0, "spin moment of Gd": 6.88}, "volume_above_measured_percent": -2.4, "vCPU_hours": 13, "longest_run": "Our DFT code, PBE+D3 single point with band energies (60 atoms, 32 k-points, bands at 52 k-points, spin-polarised): 8.6 min on 16 vCPUs (Intel Xeon)"}, {"method": "revPBE+D3", "program": "our DFT code", "values": {"magnetic order": "ferrimagnetic", "net spin moment": 0.0, "spin moment of Gd": 6.88}, "volume_above_measured_percent": -4.3, "vCPU_hours": 9.8, "longest_run": "Our DFT code, revPBE+D3 single point with band energies (60 atoms, 32 k-points, bands at 73 k-points, spin-polarised): 5.9 min on 16 vCPUs (AMD EPYC)"}, {"method": "rVV10", "program": "VASP 6.6.1", "qualified_as": {"net spin moment": "in its own antiferromagnetic order"}, "values": {"magnetic order": "antiferromagnetic", "net spin moment": 0.0, "spin moment of Gd": 6.88}, "volume_above_measured_percent": 3.5}, {"method": "vdW-DF2", "program": "VASP 6.6.1", "qualified_as": {"net spin moment": "in its own antiferromagnetic order"}, "values": {"magnetic order": "antiferromagnetic", "net spin moment": 0.0, "spin moment of Gd": 6.88}, "volume_above_measured_percent": 11.3}, {"method": "vdW-DF3-opt2", "program": "VASP 6.6.1", "qualified_as": {"net spin moment": "in its own antiferromagnetic order"}, "values": {"magnetic order": "antiferromagnetic", "net spin moment": 0.0, "spin moment of Gd": 6.88}, "volume_above_measured_percent": -0.8}], "meta-GGAs": [{"method": "LAK", "program": "VASP 6.6.1", "qualified_as": {"net spin moment": "in its own antiferromagnetic order"}, "values": {"magnetic order": "antiferromagnetic", "net spin moment": 0.0, "spin moment of Gd": 7.0}, "volume_above_measured_percent": 6.2}, {"method": "r²SCAN", "program": "our DFT code", "qualified_as": {"magnetic order": "undecided", "net spin moment": "in its own antiferromagnetic order"}, "caution": "Some of these results are doubtful; see the notes after them.", "values": {"magnetic order": "antiferromagnetic", "net spin moment": 0.0, "spin moment of Gd": 6.97}, "volume_above_measured_percent": 1.7, "vCPU_hours": 17, "longest_run": "Our DFT code, r²SCAN single point with band energies (60 atoms, 32 k-points, bands at 42 k-points, spin-polarised): 9.1 min on 16 vCPUs (Intel Xeon)"}, {"method": "r²SCAN+D3", "program": "our DFT code", "qualified_as": {"magnetic order": "undecided", "net spin moment": "in its own antiferromagnetic order"}, "caution": "Some of these results are doubtful; see the notes after them.", "values": {"magnetic order": "antiferromagnetic", "net spin moment": 0.0, "spin moment of Gd": 6.97}, "volume_above_measured_percent": -0.5, "vCPU_hours": 14, "longest_run": "Our DFT code, r²SCAN+D3 single point with band energies (60 atoms, 32 k-points, bands at 41 k-points, spin-polarised): 6.7 min on 16 vCPUs (Intel Xeon)"}, {"method": "r²SCAN+D4", "program": "our DFT code", "qualified_as": {"magnetic order": "undecided", "net spin moment": "in its own antiferromagnetic order"}, "values": {"magnetic order": "antiferromagnetic", "net spin moment": 0.0, "spin moment of Gd": 6.97}, "volume_above_measured_percent": 0.3, "vCPU_hours": 15, "longest_run": "Our DFT code, r²SCAN+D4 relaxation (60 atoms, 8 k-points, spin-polarised, 6 steps): 6.4 min on 16 vCPUs (Intel Xeon)"}, {"method": "r²SCAN+rVV10", "program": "our DFT code", "qualified_as": {"magnetic order": "undecided", "net spin moment": "in its own antiferromagnetic order"}, "caution": "Some of these results are doubtful; see the notes after them.", "values": {"magnetic order": "antiferromagnetic", "net spin moment": 0.0, "spin moment of Gd": 6.97}, "volume_above_measured_percent": -0.1, "vCPU_hours": 17, "longest_run": "Our DFT code, r²SCAN+rVV10 single point with band energies (60 atoms, 32 k-points, bands at 54 k-points, spin-polarised): 7.5 min on 16 vCPUs (Intel Xeon)"}], "hybrid functionals": [{"method": "B3LYP", "program": "our DFT code", "qualified_as": {"magnetic order": "undecided", "net spin moment": "in its own antiferromagnetic order"}, "values": {"magnetic order": "antiferromagnetic", "net spin moment": 0.0, "spin moment of Gd": 6.98}, "volume_above_measured_percent": 8.1, "vCPU_hours": 38, "longest_run": "Our DFT code, B3LYP single point (60 atoms, 2 k-points, spin-polarised): 13 min on 32 vCPUs (AMD EPYC)"}, {"method": "HSE06", "program": "our DFT code", "qualified_as": {"magnetic order": "undecided", "net spin moment": "in its own antiferromagnetic order"}, "values": {"magnetic order": "antiferromagnetic", "net spin moment": 0.0, "spin moment of Gd": 6.99}, "volume_above_measured_percent": 1.8, "vCPU_hours": 39, "longest_run": "Our DFT code, HSE06 single point (60 atoms, 2 k-points, spin-polarised): 19 min on 32 vCPUs (Intel Xeon)"}, {"method": "HSE06+D3", "program": "our DFT code", "qualified_as": {"magnetic order": "undecided", "net spin moment": "in its own antiferromagnetic order"}, "values": {"magnetic order": "antiferromagnetic", "net spin moment": 0.0, "spin moment of Gd": 6.98}, "volume_above_measured_percent": -3.9, "vCPU_hours": 37, "longest_run": "Our DFT code, r²SCAN+rVV10 single point with band energies (60 atoms, 32 k-points, bands at 60 k-points, spin-polarised): 8.7 min on 16 vCPUs (Intel Xeon)"}, {"method": "HSEsol", "program": "our DFT code", "qualified_as": {"magnetic order": "undecided", "net spin moment": "in its own antiferromagnetic order"}, "values": {"magnetic order": "antiferromagnetic", "net spin moment": 0.0, "spin moment of Gd": 6.98}, "volume_above_measured_percent": -1.8, "vCPU_hours": 136, "longest_run": "Our DFT code, HSEsol relaxation (60 atoms, 2 k-points, spin-polarised, 7 steps): 92 min on 32 vCPUs (Intel Xeon)"}, {"method": "PBE0", "program": "our DFT code", "qualified_as": {"magnetic order": "undecided", "net spin moment": "in its own antiferromagnetic order"}, "values": {"magnetic order": "antiferromagnetic", "net spin moment": 0.0, "spin moment of Gd": 6.99}, "volume_above_measured_percent": 1.7, "vCPU_hours": 46, "longest_run": "Our DFT code, PBE0 single point (60 atoms, 2 k-points, spin-polarised): 24 min on 32 vCPUs (AMD EPYC)"}, {"method": "r²SCAN0", "program": "our DFT code", "qualified_as": {"magnetic order": "undecided", "net spin moment": "in its own antiferromagnetic order"}, "values": {"magnetic order": "antiferromagnetic", "net spin moment": 0.0, "spin moment of Gd": 7.01}, "volume_above_measured_percent": 1.6, "vCPU_hours": 43, "longest_run": "Our DFT code, r²SCAN0 single point (60 atoms, 2 k-points, spin-polarised): 18 min on 32 vCPUs (Intel Xeon)"}, {"method": "r²SCANh", "program": "our DFT code", "qualified_as": {"magnetic order": "undecided", "net spin moment": "in its own antiferromagnetic order"}, "values": {"magnetic order": "antiferromagnetic", "net spin moment": 0.0, "spin moment of Gd": 7.0}, "volume_above_measured_percent": 1.8, "vCPU_hours": 38, "longest_run": "Our DFT code, r²SCANh single point (60 atoms, 2 k-points, spin-polarised): 13 min on 32 vCPUs (Intel Xeon)"}]}, "without_a_value": [{"methods": ["AM05 in VASP", "BEEF-vdW in VASP", "rev-vdW-DF2 in VASP", "optB86b-vdW in VASP", "vdW-DF-cx in VASP", "r²SCAN in VASP", "r²SCAN in ABINIT"], "why": "It gave no result. It was stopped before it finished."}, {"methods": ["SCAN in VASP"], "why": "Our set-up doesn't run it."}, {"methods": ["revTPSS in VASP"], "why": "Our set-up doesn't run it."}, {"methods": ["MS2 in VASP"], "why": "Our set-up doesn't run it."}, {"methods": ["r²SCAN-L in VASP"], "why": "Our set-up doesn't run it."}, {"methods": ["OFR2 in VASP"], "why": "Our set-up doesn't run it."}, {"methods": ["linear response for U and V", "linear response for U and V in r²SCAN"], "why": "Our set-up doesn't run it: Linear response is set up here to give a U to the d shells of Sc to Cu, Y to Ag and Hf to Au, and this crystal has none of those."}], "notes_on_the_results": {"notes_on_several_methods": [{"methods": ["BLYP", "PBE in our DFT code", "PBEsol in our DFT code", "revPBE", "RPBE", "r²SCAN", "r²SCAN+D3", "r²SCAN+rVV10"], "note": "The order that is lowest in the list has no final run to set against this one, so the pattern of the opposed spins is in doubt."}]}}